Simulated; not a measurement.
{"formula": "LaFe2Al2B", "space_group": "P4/mmm", "property": "electric field gradients and quadrupole couplings", "method": {"name": "r²SCAN", "program": "dft", "known_error": "In our tests on 74 crystals, none a known magnet or with a U, 83 quadrupole couplings lay typically 10% from the measured ones, but small ones can be far off, and in four salts with nearly degenerate d orbitals Fe's Mössbauer splittings were mostly 1.6 to 3 times too large."}, "notes": ["The gradients are for atoms at rest. Vzz is the tensor's principal value of largest size. A coupling is the size of eQVzz/h, for the isotope's tabulated quadrupole moment Q (Stone, IAEA, INDC(NDS)-0833, 2021).", "The gradients are those of the magnetic state, whose order, uneven filling of the orbitals or slight distortion can give a site a gradient or an asymmetry that the structure's symmetry forbids. Where it makes a site's atoms differ, the largest is given. An NQR line leaves out the hyperfine field of that order, which would split it.", "The remaining notes are on the crystal's structure and ground state.", "r²SCAN puts the magnetic metals Cr, Fe and Co too low in energy beside many of their compounds, so one that has been made can seem unstable, most of all where that element is among its competing phases.", "r²SCAN can give a metal moments that are too large, or that the real one lacks, and can choose the wrong order."], "caution": "Some of these results are doubtful; see the notes after them.", "structure": {"cell": {"a": 4.063, "c": 5.776}, "sites": [["La", "1a", 0, 0, 0], ["Fe", "2e", 0, 0.5, 0.5], ["Al", "2h", 0.5, 0.5, 0.2507], ["B", "1b", 0, 0, 0.5]], "relaxed_in": "r²SCAN", "starting_structure": "a calculated one, made by putting other elements into a structure from the Materials Project or the Crystallography Open Database and relaxing it with the learned potential PET-OMat"}, "values": {"sites": {"La": {"Vzz_1e21_V_per_m2": -10.0, "asymmetry": 0.13, "isotope": "139La", "quadrupole_coupling_size_MHz": 49.8, "highest_NQR_line_MHz": 10.7}, "Fe": {"Vzz_1e21_V_per_m2": -3.83, "asymmetry": 0.39}, "Al": {"Vzz_1e21_V_per_m2": -0.2, "asymmetry": 0.43, "Vzz_axis": "along c", "isotope": "27Al", "quadrupole_coupling_size_MHz": 0.699, "highest_NQR_line_MHz": 0.203}, "B": {"Vzz_1e21_V_per_m2": 1.37, "asymmetry": 0.05, "isotope": "11B", "quadrupole_coupling_size_MHz": 1.34, "highest_NQR_line_MHz": 0.673}}}, "ground_state": {"method": "r²SCAN", "program": "dft", "energy_above_hull_meV_per_atom": 111, "magnetic_order": "antiferromagnetic"}, "notes_on_the_results": {"notes": ["By Löwdin's projections, Al's p orbital along the axis of Vzz holds 0.76 electrons, and the two across it 0.76 each on average. These counts move charge from anions to cations, so they compare only between sites with like neighbours, and to about 0.03 electron. In our tests an imbalance of under 0.2 electron followed the gradient poorly.", "At La, Fe and B, a coarser mesh of k-points may change the gradient by up to a quarter, or by 0.04 × 10²¹ V/m² where it is small.", "The remaining notes are on the crystal's structure and ground state.", "In its magnetic order, a distortion strains the crystal by up to 1.0%, which is averaged out in the structure that is given."]}, "run_times": {"this_property": ["r²SCAN single point with electric field gradients, 2 runs (12 atoms, spin-polarised): 36 s (432 k-points) and 54 s (972 k-points) on 16 vCPUs (AMD EPYC).", "r²SCAN single point (12 atoms, 432 k-points, spin-polarised): 42 s on 16 vCPUs (AMD EPYC).", "Together these used 35 vCPU-minutes."]}}